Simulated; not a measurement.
{"formula": "La2MgAg3Al4", "space_group": "P-4m2", "property": "electric field gradients and quadrupole couplings", "method": {"name": "r²SCAN", "program": "dft", "known_error": "In our tests on 74 crystals, 83 quadrupole couplings of various elements lay typically 10% from the measured ones, and within 25% four times in five, though small ones can be far off."}, "notes": ["The gradients are for atoms at rest. Vzz is the tensor's principal value of largest size. A coupling is the size of eQVzz/h, for the isotope's tabulated quadrupole moment Q (Stone, IAEA, INDC(NDS)-0833, 2021). A site's number counts its element's sites in the structure's order."], "caution": "Some of these results are doubtful; see the notes after them.", "values": {"sites": {"La": {"Vzz_1e21_V_per_m2": 7.41, "asymmetry": 0.13, "isotope": "139La", "quadrupole_coupling_size_MHz": 36.9, "highest_NQR_line_MHz": 7.9}, "Mg": {"Vzz_1e21_V_per_m2": -1.01, "asymmetry": 0.0, "isotope": "25Mg", "quadrupole_coupling_size_MHz": 4.86, "highest_NQR_line_MHz": 1.46}, "Ag1": {"Vzz_1e21_V_per_m2": -3.78, "asymmetry": 0.0}, "Ag2": {"Vzz_1e21_V_per_m2": 1.81, "asymmetry": 0.11}, "Al1": {"Vzz_1e21_V_per_m2": -1.05, "asymmetry": 0.0, "Vzz_axis": "along c", "isotope": "27Al", "quadrupole_coupling_size_MHz": 3.71, "highest_NQR_line_MHz": 1.11}, "Al2": {"Vzz_1e21_V_per_m2": -1.11, "asymmetry": 0.0, "Vzz_axis": "along c", "isotope": "27Al", "quadrupole_coupling_size_MHz": 3.92, "highest_NQR_line_MHz": 1.18}, "Al3": {"Vzz_1e21_V_per_m2": -0.54, "asymmetry": 0.24, "Vzz_axis": "at right angles to c", "isotope": "27Al", "quadrupole_coupling_size_MHz": 1.93, "highest_NQR_line_MHz": 0.571}}}, "structure": {"cell": {"a": 4.431, "c": 11.16}, "sites": [["La", "2g", 0, 0.5, 0.2565], ["Mg", "1a", 0, 0, 0], ["Ag", "1b", 0.5, 0.5, 0], ["Ag", "2g", 0, 0.5, 0.6259], ["Al", "1c", 0.5, 0.5, 0.5], ["Al", "1d", 0, 0, 0.5], ["Al", "2g", 0, 0.5, 0.8546]], "relaxed_in": "r²SCAN", "starting_structure": "a calculated one from the Alexandria database"}, "ground_state": {"method": "r²SCAN", "program": "dft", "energy_above_hull_meV_per_atom": 58, "magnetic_order": "none"}, "notes_on_the_results": {"notes": ["By Löwdin's projections, Al1's p orbital along the axis of Vzz holds 0.91 electrons, and the two across it 0.78 each on average; Al2's p orbital along the axis of Vzz holds 0.91 electrons, and the two across it 0.77 each on average; Al3's p orbital along the axis of Vzz holds 0.98 electrons, and the two across it 0.91 each on average. These counts move charge from anions to cations, so they compare only between sites with like neighbours, and to about 0.03 electron. In our tests an imbalance of under 0.2 electron followed the gradient poorly.", "At La, Mg, Ag1 and Ag2, a coarser mesh of k-points may change the gradient by up to a quarter, or by 0.04 × 10²¹ V/m² where it is small."]}, "run_times": {"this_property": ["r²SCAN single point with electric field gradients (10 atoms, 1,690 k-points): 22 s on 16 vCPUs (AMD EPYC).", "r²SCAN single point with electric field gradients (10 atoms, 784 k-points): 34 s on 4 vCPUs (AMD EPYC).", "r²SCAN single point (10 atoms, 384 k-points): 38 s on 4 vCPUs (AMD EPYC).", "Together these used 11 vCPU-minutes."]}}